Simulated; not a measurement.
{"material": "amorphous Zn₇₄Si₂₆ oxide", "nominal_atomic_percent": {"O": 55.75, "Si": 11.5, "Zn": 32.74}, "how_its_cells_were_made": "The learned potential PET-MAD-S 1.6 cooled 6 melts of about 100 atoms (starting temperature 3100 to 4000 K) at 69 to 87 K/ps, with its pressure corrected to DFT's, to 45% of their starting temperature, and then to 300 K in a few ps. VASP, in r²SCAN+rVV10 without spin, then relaxed each glass's atoms and volume at 0 K. Springs kept the hot anions from pairing. So fast a quench leaves more disorder than a real glass has, and the composition may really crystallise or unmix.", "cell": "Number 1 of 6. One cell's values scatter about the glass's.", "atoms_in_the_cell": {"O": 54, "Si": 11, "Zn": 32}, "structure": {"method": "A learned potential's quench, last relaxed in r²SCAN+rVV10 by our DFT code.", "cubic_cell_side_angstrom": 10.545, "positions_angstrom": {"O": [[0.61, 4.23, 0.23], [0.12, 3.31, 5.4], [3.62, 3.56, 2.69], [6.48, 6.65, 8.65], [0.25, 9.13, 0.75], [8.31, 8.12, 6.68], [4.54, 4.6, 7.49], [10.32, 7.95, 5.01], [7.57, 3.43, 6.31], [5.41, 5.32, 3.3], [10.09, 9.97, 8.37], [8.59, 5.12, 9.41], [8.34, 3.38, 3.66], [7.44, 0.12, 8.37], [1.47, 6.93, 10.26], [1.12, 3.13, 2.81], [8.77, 9.0, 2.52], [3.23, 8.6, 0.85], [5.42, 6.84, 5.56], [2.24, 5.77, 4.94], [2.75, 2.67, 5.94], [4.13, 6.27, 0.19], [2.44, 9.74, 6.19], [2.61, 10.44, 9.0], [5.86, 3.06, 1.65], [5.43, 1.5, 7.03], [8.62, 0.08, 0.4], [1.52, 4.56, 7.81], [7.62, 6.42, 4.22], [8.74, 0.87, 5.72], [10.32, 0.65, 2.31], [10.37, 5.93, 2.96], [2.91, 0.76, 0.99], [8.56, 7.79, 9.76], [6.11, 9.11, 0.76], [1.03, 0.86, 4.82], [5.54, 2.89, 4.34], [3.29, 2.52, 9.57], [1.85, 9.15, 3.57], [0.84, 1.59, 10.12], [8.67, 2.97, 0.64], [0.72, 1.76, 7.3], [6.63, 3.32, 9.37], [5.36, 9.4, 7.58], [7.38, 0.74, 3.24], [5.26, 0.7, 9.61], [7.05, 6.11, 0.69], [5.75, 7.93, 3.1], [9.19, 2.72, 8.72], [9.54, 5.72, 6.18], [3.38, 7.09, 7.79], [2.29, 6.5, 2.15], [0.24, 7.48, 7.65], [3.47, 0.62, 4.03]], "Si": [[5.84, 0.34, 8.11], [8.2, 3.57, 9.75], [7.66, 6.43, 9.79], [1.21, 2.17, 5.82], [5.18, 3.72, 2.99], [9.61, 9.95, 1.49], [2.41, 1.19, 9.99], [6.03, 6.65, 4.05], [2.8, 7.05, 0.7], [9.73, 7.33, 6.41], [2.24, 10.27, 4.66]], "Zn": [[10.09, 4.01, 3.48], [3.5, 8.99, 7.66], [10.41, 8.33, 9.47], [6.44, 7.73, 7.02], [2.27, 4.79, 3.16], [7.62, 2.31, 2.09], [0.38, 5.79, 1.13], [2.66, 1.9, 2.67], [4.38, 1.73, 5.37], [6.78, 9.58, 2.57], [7.27, 2.05, 4.82], [4.67, 5.99, 8.9], [8.68, 10.0, 6.99], [9.56, 0.92, 9.46], [9.37, 0.58, 3.96], [1.34, 7.27, 3.94], [9.22, 2.5, 6.77], [8.1, 4.81, 5.13], [0.51, 3.51, 9.05], [3.1, 3.37, 7.81], [0.11, 2.62, 1.2], [1.86, 9.67, 1.69], [6.1, 3.48, 7.46], [1.68, 6.39, 8.41], [4.46, 9.94, 0.25], [5.64, 7.21, 1.23], [0.81, 5.04, 6.06], [9.12, 7.35, 3.45], [7.46, 9.41, 9.97], [1.19, 10.41, 7.58], [3.77, 5.96, 6.15], [5.17, 2.55, 10.43]]}}, "density": {"method": "The volume that VASP's r²SCAN+rVV10 gave after the learned potential's quench.", "known_error": "It was 4% from the measured density (root mean square) in 45 oxide glasses and dense films.", "g_per_cm3": 4.62}, "thermal_conductivity": {"method": "Calculated by the harmonic theory of Allen and Feldman, in r²SCAN+rVV10 without spin, by our plane-wave PAW DFT code. That relaxed the cell's atoms again at its volume, to 0.003 eV/Å, and found its force constants by perturbation theory, at 500 eV and Γ. They were interpolated to 4×4×4 wavevectors, with the long-ranged forces of the Born charges. A mode's diffusivity sums its couplings to the others by the heat flux, and we gave that sum's delta function a Gaussian's standard deviation of 1.1 meV, which is four spacings of the lower half of the modes. The modes have Bose–Einstein statistics, and the structure is frozen at every temperature. Anharmonicity, the long free paths of sound waves, any electrons' heat and a film's interfaces are left out.", "known_error": "It usually reads low, and it failed its check on films. For about 55 bulk oxide glasses at room temperature, it gave a median 0.8 of the measured value, and 0.65 to 1.1 for eight in ten. About a quarter of those were measured as diffusivities, which we multiplied by our own heat capacities. For 19 oxide and nitride films the median was 0.8 too, but that range was 0.5 to 1.6, and it predicted the changes between one laboratory's films no better than assuming none. In–Zn and In–Ga–Zn oxides read 0.45 to 0.75, and no oxide of Hf or Zr could be checked. Other temperatures are nearly unchecked, and the cold values can be much lower still, as Si₃N₄'s was at 100 K.", "at_300_k_w_per_m_k": 0.658, "along_x_y_and_z_at_300_k_w_per_m_k": [0.628, 0.66, 0.686], "by_temperature_w_per_m_k": {"100 K": 0.407, "150 K": 0.51, "200 K": 0.577, "250 K": 0.624, "300 K": 0.658, "400 K": 0.704, "500 K": 0.731, "600 K": 0.748}}, "dielectric_response": {"method": "Perturbation theory in r²SCAN+rVV10 by our DFT code, on a shifted 2×2×2 mesh, with the ions' part from the harmonic modes at Γ. One soft mode can dominate that part in a cell.", "known_error": "These weren't themselves checked against measurements. In 356 oxide cells both constants were a median 2% above those of a method in VASP, whose static constant erred by about 25% against measured oxides. That one was 1.6 to 1.8 times too high for five of nine films with much La or Zr, and only 0.4 to 0.6 of the four highest measured constants, those of Nb₂O₅, SrTa₂O₆, LaLuO₃ and a bismuth borate.", "electronic_dielectric_constant": 3.34, "static_dielectric_constant": 9.37, "mean_born_charges_e": {"O": -1.89, "Si": 3.17, "Zn": 2.09}}, "run_times": ["r²SCAN+rVV10 relaxation, perturbation theory with a field and Allen–Feldman sums in our DFT code (97 atoms): 466 s on 16 vCPUs (AMD EPYC)."]}